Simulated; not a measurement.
{"formula": "AlP", "space_group": "F-43m", "property": "relaxed structure and ground state", "method": {"name": "r²SCAN+D4", "program": "dft", "in_general": "The crystal is relaxed with density functional theory in a plane-wave PAW code, using r²SCAN+D4, with spin. That is r²SCAN, a meta-GGA functional, with the D4 correction for dispersion forces. DFT starts from a learned potential's guess (PET-MAD or PET-OMat) where that lies near the starting structure, and from the starting structure too where the guess goes far. A few collinear magnetic orders are tried wherever a moment survives, and the relaxation keeps the starting symmetry unless such an order lowers it. All this is at 0 K, for perfectly ordered crystals, without zero-point energy, spin–orbit coupling or a Hubbard U. D4 adds an attraction between pairs of atoms, whose strength goes by their elements, their numbers of neighbours and their estimated charges, and a term for triples. For many elements the pairs' strength can change abruptly with the number of neighbours, which put steps of up to 40 meV per atom in the energies of their measured crystals as we scaled the cells. Such steps turned up with Be, Na, Mg, K, Ca, Cr, Mn, Fe, Co, Ni, Rb, Sr, Tc, Ru, Pd, In, Sn, Cs, Ba, Eu, Re, Os, Tl and Pb, though seldom with some of them. Smaller ones, of up to about 7 meV per atom, also turned up with some of the other elements, most often Mo and W."}, "structure": {"cell": {"a": 5.463}, "sites": [["Al", "4a", 0, 0, 0], ["P", "4c", 0.25, 0.25, 0.25]], "relaxed_in": "r²SCAN+D4", "starting_structure": "a measured one from the Crystallography Open Database", "before_relaxation": {"space_group": "F-43m", "cell": {"a": 5.451}, "sites": [["Al", "4a", 0, 0, 0], ["P", "4c", 0.25, 0.25, 0.25]]}}, "values": {"volume_Å3_per_atom": 20.38, "density_g_per_cm3": 2.36, "formation_energy_eV_per_atom": -0.733, "band_gap_eV": 1.91, "least_direct_gap_eV": 3.99, "magnetic_order": "none"}, "measured": ["Measured at an unlisted temperature: a = 5.451 Å (Wyckoff, Crystal Structures, volume 1, 1963; COD 9008831). That cell is probably in the old kX units, and so may be 0.2% too short. The relaxed volume is 0.7% larger."], "notes_on_the_results": {"notes": ["Relaxed AlP: space group F-43m, 2 atoms in the primitive cell, 20.38 Å³ per atom, 2.36 g/cm³", "Neighbours: Al has 4 P at 2.37 Å [AlP₄ tetrahedron]. P has 4 Al at 2.37 Å. The shortest Al–Al distance is 3.86 Å.", "Formation energy: −0.733 eV per atom, from fcc Al (space group Fm-3m) and black P (space group Cmce; measured enthalpies start from red P or else from white P, which lies higher).", "Magnetism: no moments survive from a start with parallel spins.", "Band gap (r²SCAN+D4): 1.91 eV, indirect, from Γ to X. The least direct gap is 3.99 eV, at Γ."]}, "run_times": {"this_calculation": ["The learned potential PET-MAD, first guess at the structure, which DFT may not use (2 atoms): 13 s on 4 vCPUs (AMD EPYC).", "r²SCAN+D4 single point, 2 runs (2 atoms): 1 s (1,024 k-points) and 2 s (6×6×6 k-mesh, spin-polarised) on 4 vCPUs (Intel Xeon).", "r²SCAN+D4 relaxation (2 atoms, 6×6×6 k-mesh, 4 steps): 6 s on 4 vCPUs (Intel Xeon).", "r²SCAN+D4 single point with band energies, 4 runs (2 atoms, 6×6×6 k-mesh): from 1 s (bands at 27 k-points) to 3 s (bands at 68 k-points) on 4 vCPUs (Intel Xeon), summing to 7 s.", "Together these used 1.9 vCPU-minutes."]}}